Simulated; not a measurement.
{"property": "core-level binding energies and their shifts (XPS)", "surface": "bare Rh(111)", "species": "SiCl4 (silicon tetrachloride), adsorbed whole. 3 of its Cl are each bonded to 1 Rh of the surface.", "structure_from": "r²SCAN+rVV10 in our DFT code relaxed it, after a search with a learned potential. It's the lowest structure found in which the adsorbate stays whole, but the search also met a lower product of a reaction. In that functional it lies at -0.77 eV from the clean slab and the free adsorbate.", "series": ["Core levels after adsorption of the chlorosilanes on bare Rh(111), changing the number of Cl", "Core levels after adsorption of the methylchlorosilanes on bare Rh(111), changing the number of Cl", "Core levels after adsorption of the compounds SiX4 on bare Rh(111), changing the ligands", "Core levels after adsorption of the compounds MCl4 on bare Rh(111), changing the central atom M", "Core levels after adsorption of SiCl4 on the close-packed faces of bare metals, changing the metal"], "slab": "The slab was cut from the bulk crystal, with 4 atomic layers. The lowest 2 are held at the bulk's places. Here its cell has 64 Rh, Si and 4 Cl in all, on 0.99 nm², which makes 1.01 of the added species per nm².", "definition": "A binding energy is the energy that takes one electron out of that atom's core shell, with the other electrons relaxed and the nuclei held, as in the main line of an X-ray photoelectron spectrum (XPS). It counts from the Fermi level. For a shift from a gas, the clean face's work function is added. A shift is this line less the other, so that a positive one is a higher binding energy. Its initial-state part is the change in the depth of the shell's Kohn–Sham level without a hole, and its final-state part is the rest, which is negative where the hole is better screened. Satellites, multiplets and vibrations are left out.", "method": "Plane-wave PAW DFT in VASP 6.6.1, in r²SCAN, RPBE and PBEsol, all on that one structure, with a cutoff of 450 eV, real-space projectors, Gaussian smearing of 0.15 eV, a Γ-centred 3×3 mesh, and the Coulomb kernel cut off across the vacuum. The PAW files are Rh, Si_GW and Cl_GW. Each energy is the difference of two self-consistent total energies, with and without the hole (ΔSCF). The hole is spherical and has no spin, and the rest of the core is frozen. The runs have no spin. The electron goes to the Fermi level. Our own classical correction, for a charge and its mirror image with the calculated dipole, takes out the repulsion of the hole's periodic images. Charges are Bader's, from critic2, and count the hole's own. They're only a rough guide to a shift, since a hole makes its atom's basin swell, and the border between two atoms of one element moves easily. So a species' gain of Bader electrons overstates what the hole draws from the slab, most of all where its atom is bonded to the surface. A bond here is a distance within about 0.4 Å of the sum of two covalent radii.", "scale": "The calculation gives only differences, so each functional is made to match one measured line of each element, which no shift depends on: Si 2p3/2 at 107.1 eV in SiH4 gas (our estimate from the 107.3 eV that Ozaki et al., 2016 give for Si 2p, which we take for the doublet's centre); Cl 2p3/2 at 207.39 eV in HCl gas (as given by Beach, 1985); Rh 3d5/2 at 307.2 eV from the Fermi level in rhodium (as given by the X-Ray Data Booklet).", "known_errors": "Our lab check was on faces of metals, clean and with atoms or small molecules. r²SCAN missed 19 measured shifts of the substrate's own top atoms by 0.07 eV on average, or 20% of their mean size (RPBE by 0.06 eV and PBEsol by 0.06 eV), and by 0.1 at most, and had the right sign in 15 of the 15 of 0.2 eV or more. It missed 34 binding energies by 0.20 eV on average, or 0.05% (RPBE by 0.26 eV and PBEsol by 0.27 eV), and by 0.7 at most. In a change of those from one species or surface to another it missed by 0.29 eV, or 23% of the changes' mean size. That met our own marks. It had no case like this one, with such a species on this sort of substrate, so these values' errors may be larger. On the molecules by which we chose the PAW files, r²SCAN's shifts differed on average from those of all-electron PySCF, whose whole core relaxes, by 0.18 eV for Si (7%; 6 molecules; 0.11 eV in the final-state part alone) and 0.09 eV for Cl (3%; 7 molecules; 0.03 eV in the final-state part alone). No all-electron calculation has tested the frozen core of Rh. In tests on Al, Cu or Ru, a line moved by 0.02 eV on average and 0.07 at most with the holes twice as far apart, at the same coverage (6 holes, in PBEsol); by 0.01 eV on average and 0.02 at most with a finer k-mesh (6 holes, in PBEsol); by 0.04 eV on average and 0.14 at most with a cutoff of 600 eV and exact projectors (6 holes, in r²SCAN). At the top of a tall species the holes' distance moved one by 0.11 eV. No thicker slab of a metal was tested. No shift of a surface species from a free molecule was checked against measurements, and such a one also has the error of the face's vacuum level. The lines are for this coverage, and include the field of the species in the other cells. In three PBEsol tests outside metals, a quarter of the coverage moved a line by 0.14 to 0.37 eV, or 14 to 27% of the species' change to the vacuum level. A line also depends on its structure: bonds 0.02 Å shorter moved one molecule's Hf 4f by 0.22 eV.", "substrate": {"about": "Its own lines are of a hole in a supercell of 64 atoms of the bulk crystal, at the slab's calculated lattice. The scales' crystals have lattices of their own, so even a pure metal's line can differ a little from the one that sets its scale.", "binding_energy_eV": {"Rh 3d5/2": {"r²SCAN": 307.22, "RPBE": 307.22, "PBEsol": 307.22}}, "clean_face's_work_function_eV": {"r²SCAN": 5.14, "RPBE": 4.97, "PBEsol": 5.29}, "work_function_with_the_species_in_r²SCAN_eV": 4.29}, "lines": [{"line": "Si 2p3/2", "atom": "Si1", "which_is": "Si in SiCl4, bonded to 4 Cl", "atoms_like_it_with_itself": 1, "bond_lengths_ang": {"Cl": [2.02, 2.03, 2.03, 2.03]}, "height_over_the_clean_face's_outermost_heavy_atom_ang": 3.5, "binding_energy_eV": {"r²SCAN": 103.49, "RPBE": 103.18, "PBEsol": 103.12}, "shifts": [{"from": "free SiCl4's Si bonded to 4 Cl", "eV": {"r²SCAN": -1.58, "RPBE": -1.76, "PBEsol": -1.58}, "initial-state_part_in_r²SCAN_eV": 1.11, "final-state_part_in_r²SCAN_eV": -2.69}], "in_r²SCAN": {"bader_charge_without_and_with_the_hole_e": [2.88, 1.98], "species'_gain_of_bader_electrons_with_the_hole": 0.84, "correction_for_the_hole's_images_already_included_eV": -0.01}}, {"line": "Cl 2p3/2", "atom": "Cl2", "which_is": "Cl in SiCl4, bonded to Si, and to Rh of the surface", "atoms_like_it_with_itself": 3, "bond_lengths_ang": {"Si": [2.03], "surface Rh": [2.77]}, "height_over_the_clean_face's_outermost_heavy_atom_ang": 2.8, "binding_energy_eV": {"r²SCAN": 200.5, "RPBE": 200.36, "PBEsol": 200.27}, "shifts": [{"from": "free SiCl4's Cl bonded to Si", "eV": {"r²SCAN": -1.08, "RPBE": -1.27, "PBEsol": -1.14}, "initial-state_part_in_r²SCAN_eV": 1.37, "final-state_part_in_r²SCAN_eV": -2.45}], "in_r²SCAN": {"bader_charge_without_and_with_the_hole_e": [-0.72, -0.11], "species'_gain_of_bader_electrons_with_the_hole": 0.5, "correction_for_the_hole's_images_already_included_eV": -0.03}}, {"line": "Cl 2p3/2", "atom": "Cl3", "which_is": "Cl in SiCl4, bonded to Si", "atoms_like_it_with_itself": 1, "bond_lengths_ang": {"Si": [2.02]}, "height_over_the_clean_face's_outermost_heavy_atom_ang": 5.5, "doubt": "The hole draws much of an electron from the slab, although it lies over 4 Å above the surface. That state may be weak in a spectrum, whose main line would then lie higher.", "binding_energy_eV": {"r²SCAN": 200.76, "RPBE": 200.57, "PBEsol": 200.47}, "shifts": [{"from": "free SiCl4's Cl bonded to Si", "eV": {"r²SCAN": -0.82, "RPBE": -1.06, "PBEsol": -0.94}, "initial-state_part_in_r²SCAN_eV": 1.11, "final-state_part_in_r²SCAN_eV": -1.93}], "in_r²SCAN": {"bader_charge_without_and_with_the_hole_e": [-0.72, -0.11], "species'_gain_of_bader_electrons_with_the_hole": 0.7, "correction_for_the_hole's_images_already_included_eV": -0.16}}, {"line": "Rh 3d5/2", "atom": "Rh4", "which_is": "surface Rh bonded to 9 Rh, and to Cl of the species", "atoms_like_it_with_itself": 3, "bond_lengths_ang": {"Rh": "2.67 to 2.72", "species Cl": [2.77]}, "height_over_the_clean_face's_outermost_heavy_atom_ang": 0.0, "binding_energy_eV": {"r²SCAN": 306.78, "RPBE": 306.77, "PBEsol": 306.79}, "shifts": [{"from": "the substrate's own line", "eV": {"r²SCAN": -0.44, "RPBE": -0.45, "PBEsol": -0.43}, "initial-state_part_in_r²SCAN_eV": -0.48, "final-state_part_in_r²SCAN_eV": 0.04}], "in_r²SCAN": {"bader_charge_without_and_with_the_hole_e": [-0.01, -0.12], "correction_for_the_hole's_images_already_included_eV": 0.0}}], "agreement_of_the_functionals": {"shifts_whose_sign_they_agree_on": 4, "shifts_whose_sign_they_disagree_on": 0, "their_mean_span": "0.16 eV, or 16% of the shifts' mean size"}, "clean_face's_top_atoms'_binding_energies_in_r²SCAN_eV": ["Rh bonded to 9 Rh, 0.0 Å deep: 306.79", "Rh bonded to 12 Rh, 2.2 Å deep: 307.41"], "structure": {"about": "In Å, with z along the outward normal. The atoms with lines are numbered, and the rest of the species and the slab's nearest atoms follow.", "cell_ang": [[10.714, 0.0, 0.0], [-5.357, 9.279, 0.0], [0.0, 0.0, 22.0]], "atoms": ["Si1 0.00 0.00 0.00", "Cl2 1.66 -0.96 -0.68", "Cl3 -0.01 -0.01 2.02", "Rh4 1.36 -0.79 -3.43", "Cl 0.00 1.92 -0.67", "Cl -1.66 -0.95 -0.70", "Rh 0.00 0.00 -5.59", "Rh 1.34 -2.32 -5.62", "Rh 2.68 0.00 -5.62", "Rh 2.69 -3.11 -3.48", "Rh 4.04 -0.77 -3.48", "Rh 0.00 -3.11 -3.48", "Rh 2.70 1.55 -3.48", "Rh -1.36 -0.78 -3.43", "Rh 0.00 1.57 -3.43"]}, "run_times": ["the ground state of a slab in VASP, in PBEsol and then RPBE and then r²SCAN (69 atoms): 1,306 s on 16 vCPUs (Intel Xeon).", "a core hole of a slab in VASP, in PBEsol and then RPBE and then r²SCAN, 4 runs (69 atoms): 1,851 to 3,349 s each on 16 vCPUs (AMD EPYC, Intel Xeon)."]}